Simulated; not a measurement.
{"formula": "Sc3Zr2Bi3", "space_group": "P6_3/mcm", "property": "relaxed structure and formation energy", "method": {"name": "r²SCAN", "program": "dft", "known_error": "On compounds other than oxides and halides in our tests, it missed measured formation enthalpies by 0.06 eV per atom and volumes by 1.6% on average. Its competing phases and elements may have used any of our builds. Put on one zero, their energies agreed within 0.13 meV per atom in nine of ten, but about one magnetic run in fifty ended in another state."}, "notes": ["A learned potential took the relaxation's first steps, and DFT finished it. No distortion of lower symmetry was looked for, except any that an order of spins or orbitals brings, so the crystal may be unstable against one.", "The values with spin–orbit coupling rest on a further run, with no atom moved. All the others leave it out. In our tests on four compounds of Pb, formation energies lay 0.12 eV per atom below measured enthalpies on average without the coupling, and 0.03 below with it.", "The hull is built from a list of measured and predicted phases of these elements, in the same method. Most of those were relaxed by a learned potential and then loosely by DFT, which in a few left the potential's cell as it was.", "In our tests the cohesive energies of 22 transition metals missed by 0.4 eV per atom on average, and a compound carries its elements' errors in proportion.", "Without spin–orbit coupling, which lowers free atoms of Tl, Pb, Bi and Po, the cohesive energy is too high.", "The states at the Fermi level are averaged over about 0.1 eV.", "Our list of phases has no other structure of this formula, so none was compared."], "values": {"formation_energy_eV_per_atom": -0.616, "energy_above_hull_meV_per_atom": 36, "cohesive_energy_eV_per_atom": 4.41, "band_gap_eV": 0.0, "states_at_fermi_level_per_eV_per_atom": 0.46, "unenhanced_sommerfeld_coefficient_mJ_per_K2_per_mol_of_atoms": 1.08, "density_g_per_cm3": 8.08, "volume_Å3_per_atom": 24.24, "magnetic_order": "none", "formation_energy_with_spin_orbit_eV_per_atom": -0.579, "band_gap_with_spin_orbit_eV": 0.0, "states_at_fermi_level_with_spin_orbit_per_eV_per_atom": 0.46, "dimensions_of_bonding": 3, "is_polar": false, "nearest_neighbours_Å": {"Sc–Bi": 2.92, "Zr–Zr": 2.96}, "neighbours": {"Sc": "5 Bi (2 at 2.92, 2 at 3.15 and 1 at 3.16 Å), 4 Zr at 3.60 Å and 4 Sc at 3.71 Å", "Zr": "2 Zr at 2.96 Å, 6 Bi at 3.09 Å and 6 Sc at 3.60 Å", "Bi": "5 Sc (2 at 2.92, 2 at 3.15 and 1 at 3.16 Å) and 4 Zr at 3.09 Å"}, "shortest_distances_of_other_pairs_Å": {"Bi–Bi": 3.62}, "lowest_mixture_of_other_formulas": [{"formula": "ScBi", "space_group": "P6_3/mmc", "share_of_atoms": 0.5, "formation_energy_eV_per_atom": -0.85, "structure_is_from": "our own calculations"}, {"formula": "ScZr2Bi", "space_group": "Cmcm", "share_of_atoms": 0.5, "formation_energy_eV_per_atom": -0.455, "structure_is_from": "Alexandria"}], "energy_above_that_mixture_meV_per_atom": 36}, "structure": {"cell": {"a": 8.695, "c": 5.924}, "sites": [["Sc", "6g", 0.2564, 0, 0.25], ["Zr", "4d", "1/3", "2/3", 0], ["Bi", "6g", 0.6195, 0, 0.25]], "relaxed_in": "r²SCAN", "before_relaxation": {"source": "a calculated one from the Alexandria database", "space_group": "P6_3/mcm", "cell": {"a": 8.716, "c": 5.962}, "sites": [["Sc", "6g", 0.2533, 0, 0.25], ["Zr", "4d", "1/3", "2/3", 0], ["Bi", "6g", 0.6171, 0, 0.25]]}}, "notes_on_the_results": {"notes": ["The formation energy is relative to hcp Sc (ferromagnetic in r²SCAN, unlike the real metal; the moments lower that metal by about 40 meV per Sc atom), ω-Zr (lower in r²SCAN than its usual form) and rhombohedral Bi.", "No lower state came from starting with parallel or opposed spins."]}, "run_times": {"relaxation_and_ground_state": ["The learned potential PET-MAD, first guess at the structure, which DFT may not use (16 atoms): 13 s on 4 vCPUs (AMD EPYC).", "r²SCAN single point, 8 runs (16 atoms): from 13 s (96 k-points, light settings) to 41 s (96 k-points, spin-polarised, light settings) on 4 vCPUs (AMD EPYC), summing to 3.8 min.", "r²SCAN single point, 3 runs (spin-polarised, light settings): from 10 s (16 atoms, 96 k-points) to 41 s (32 atoms, 48 k-points) on 16 vCPUs (AMD EPYC), summing to 76 s.", "r²SCAN relaxation (16 atoms, 175 k-points, 5 steps): 17 s on 16 vCPUs (AMD EPYC).", "r²SCAN single point with band energies (16 atoms, 175 k-points, bands at 78 k-points): 21 s on 16 vCPUs (AMD EPYC).", "r²SCAN single point with density of states (16 atoms, 80 k-points, 640-point k-mesh for the density of states): 13 s on 16 vCPUs (AMD EPYC).", "r²SCAN+SOC single point with density of states (16 atoms, 80 k-points, 640-point k-mesh for the density of states): 40 s on 16 vCPUs (AMD EPYC).", "Together these used 61 vCPU-minutes."]}}